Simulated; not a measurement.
{"formula": "ZrAl", "space_group": "Cmcm", "property": "vacancy", "of": {"defect": "Zr vacancy", "ends_as": "Al on Zr's site beside a vacancy of Al", "charge": 0}, "method": {"name": "r²SCAN supercell, relaxed in a fixed cell", "program": "dft", "known_error": "In 25 pure metals the vacancy's energy was 0.3 eV from the measured one on average and up to 1.1 eV off; no alloy or metallic compound was checked, and of magnetic compounds only two oxides, whose O vacancies were 0.3 and 0.9 eV too high."}, "notes": ["It is in a supercell of 48 atoms that repeats every 10.1 Å.", "In the compound the chemical potential of Zr is at most its element's, and wherever it is lower, the vacancy costs less by as much."], "caution": "Some of these results are doubtful; see the notes after them.", "structure": {"cell": {"a": 3.369, "b": 10.904, "c": 4.274}, "sites": [["Zr", "4c", 0, 0.1592, 0.25], ["Al", "4c", 0, 0.4289, 0.25]], "relaxed_in": "r²SCAN", "starting_structure": "a calculated one from the Materials Project"}, "values": {"formation_energy_with_its_atom_put_in_its_element_eV": 3.11, "the_same_with_no_atom_moved_eV": 3.79, "element_as": "ω-Zr (space group P6/mmm, lower in r²SCAN than its usual form)", "change_of_net_moment_muB": null}, "ground_state": {"method": "r²SCAN", "program": "dft", "energy_above_hull_meV_per_atom": 22, "magnetic_order": "none"}, "notes_on_the_results": {"notes": ["The energy with no atom moved is rough, since it adds the gain by relaxing as found on the relaxation's coarser k-points.", "Relaxing moves the nearest atoms: 7 Al by 0.10 to 2.69 Å inwards; 6 Zr by 0.09 to 0.20 Å inwards. One Al atom moves into the empty site and leaves its own, so the defect is an antisite beside a vacancy of Al. The distances that shorten by 0.4 Å or more, to under 3.6 Å, are 2 Al–Zr from 4.47 to 3.18 Å, 4 Al–Al from 4.76 to 2.86 Å, 3 Al–Al from 3.37 to 2.93 Å and 2 Al–Al from 5.71 to 3.15 Å.", "The final run's finer k-points raised the vacancy's energy by 0.09 eV, which is included. A learned potential (PET-OMat) gave DFT its first guess, and found no other low minimum by pushing the atoms around this vacancy. The potential also relaxed nearby atoms of other elements into the empty site. Only its lowest result was a further starting structure for DFT, with one Al moved in from 2.9 Å away. That led to the lowest form. A form with the site still empty could persist behind a barrier, which wasn't calculated. Such a search can miss a still lower form. Also relaxed: the same site from its first guess, 0.32 eV higher (its largest move is Al's 0.22 Å and its shortest new contact is Al–Al at 2.94 Å).", "It came out with a moment of 1.2 μB, which isn't settled, since r²SCAN gives false moments to some non-magnetic metals.", "The remaining notes are on the crystal's structure and ground state.", "Learned potentials relaxed some other structures of this formula and put them higher, and DFT didn't calculate them, so one may still be lower."]}, "run_times": {"this_property": ["The learned potential PET-OMat, relaxations of a supercell with a vacancy (47 atoms, 1 defect position): 38 s on 16 vCPUs (AMD EPYC).", "r²SCAN relaxation in a fixed cell (47 atoms, 16 k-points, 4 steps): 20 s on 16 vCPUs (AMD EPYC).", "r²SCAN single point, 3 runs (47 atoms): from 43 s (16 k-points, spin-polarised) to 46 s (144 k-points) on 16 vCPUs (AMD EPYC), summing to 2.2 min.", "r²SCAN single point, 3 runs: from 4 s (4 atoms, 192 k-points) to 25 s (47 atoms, 16 k-points) on 4 vCPUs (AMD EPYC), summing to 39 s.", "r²SCAN relaxation in a fixed cell, 3 runs (16 k-points): from 1.9 min (48 atoms, 5 steps) to 6.2 min (47 atoms, spin-polarised, 4 steps) on 4 vCPUs (Intel Xeon), summing to 12 min.", "r²SCAN single point, 4 runs (47 atoms, 16 k-points, spin-polarised): 2.2 to 10 min each on 4 vCPUs (Intel Xeon), summing to 21 min.", "r²SCAN single point (47 atoms, 144 k-points, spin-polarised): 4.6 min on 16 vCPUs (Intel Xeon).", "Together these used 4.3 vCPU-hours.", "Its runs, timed or not, include those on the perfect crystal, but not any shared ones behind its element's energy.", "Besides those, the learned potential PET-OMat, relaxations with an atom of another element moved into the empty site: 6 min on 16 vCPUs (AMD EPYC), for 64 vacancies at once."]}}